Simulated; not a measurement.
{"formula": "K12PaO7", "space_group": "R-3", "property": "band gap", "method": {"name": "HSE06, without phonons or spin–orbit coupling", "program": "dft", "known_error": "In our tests HSE06 left no gap in two magnets that are measured to have one of about 1 eV or more."}, "notes": ["The calculation keeps the crystal's symmetry, so it could miss a gap that needs orbitals or charges to order, or atoms to pair.", "The remaining notes are on the crystal's structure and ground state.", "Few compounds of Pa have been made, so a missing competing phase is likelier than usual.", "DFT can miss strong correlation in the 5f bands of protactinium, so the real states at the Fermi level may be quite different.", "Without a U, r²SCAN+rVV10 can turn an insulating oxide or halide with moments into a metal.", "r²SCAN+rVV10 can give a metal moments that are too large, or that the real one lacks, and can choose the wrong order."], "caution": "Some of these results are doubtful; see the notes after them.", "values": {"band_gap_eV": 0.0}, "structure": {"cell": {"a": 14.467, "c": 9.754}, "sites": [["K", "18f", 0.0447, 0.148, 0.3213], ["K", "18f", 0.0498, 0.5851, 0.6643], ["Pa", "3a", 0, 0, 0], ["O", "3b", 0, 0, 0.5], ["O", "18f", 0.0388, 0.1418, 0.8721]], "relaxed_in": "r²SCAN+rVV10", "starting_structure": "a calculated one from the Alexandria database"}, "ground_state": {"method": "r²SCAN+rVV10", "program": "dft", "energy_above_hull_meV_per_atom": 48, "band_gap_eV": 0.0, "band_gap_with_spin_orbit_eV": 0.0, "magnetic_order": "ferromagnetic", "kind_of_order_is_decided_in_this_method": false}, "notes_on_the_results": {"notes": ["Neither spin has a gap at the Fermi level in HSE06.", "HSE06's run for the gap ends with other moments than the ground state's: the net moment per formula unit goes from 1.96 to 0.41 μB.", "The remaining notes are on the crystal's structure and ground state.", "The magnetic order is undecided, since a rougher run with opposed spins, which are slight within the atomic spheres, ended near or below parallel spins and wasn't followed up."]}, "run_times": {"this_property": ["HSE06 single point with band energies (20 atoms, 3×3×3 k-mesh, bands at 7 k-points, spin-polarised): 5.6 min on 16 vCPUs (AMD EPYC).", "PBEsol+U single point, 2 runs (20 atoms, 4 k-points, spin-polarised): 17 s each on 4 vCPUs (Intel Xeon).", "HSE06 single point (20 atoms, 3×3×3 k-mesh, spin-polarised): 2.7 min on 16 vCPUs (AMD EPYC).", "Together these used 2.2 vCPU-hours."]}}